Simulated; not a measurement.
{"formula": "Dy2S3", "space_group": "Pnma", "property": "an insulator's band gap by Slater's half-occupation idea, a semilocal stand-in for GW", "method": {"name": "the DFT-1/2 method, starting from the crystal as relaxed in r²SCAN", "program": "VASP 6.6.1; Quantum ESPRESSO 7.5 for the free atoms' tabulated potentials", "run_in": "PBEsol-1/2", "in_general": "Ferreira, Marques and Teles's method (2008) adds to PBEsol the change in an atom's potential on losing half an electron, cut off to give the widest gap. It is self-consistent, without spin–orbit coupling. Against Tran and Blaha's measured gaps (2017), ours average 0.3 eV too wide for 32 semiconductors (at worst 1.0), and too narrow for five wide-gap oxides (0.5), seven wide-gap halides (1.0), and copper(I) oxide and halides (0.9). Quantum ESPRESSO's atomic code gives that change in the potential, and VASP the levels. Our own scripts trim the change, add it to the PAW data, choose the shells and radii, and find the band edges.", "caveats": ["Its base functional and its rule for d shells were kept here partly because the alternatives overshot measured gaps further, and this crystal may have been among those compared.", "Our PAW files hold the 4f electrons of Dy in the core, as those of a trivalent ion, so its 4f moments and levels are left out unless a method treats that shell by name."]}, "values": {"band_gap_in_PBEsol-1/2_in_eV": 2.11, "excess_of_the_least_direct_gap_over_the_band_gap_in_PBEsol-1/2_in_eV": 0.04}, "structure": {"cell": {"a": 7.303, "b": 3.876, "c": 15.158}, "sites": [["Dy", "4c", 0.1392, 0.25, 0.2049], ["Dy", "4c", 0.2661, 0.25, 0.9575], ["S", "4c", 0.0105, 0.25, 0.3927], ["S", "4c", 0.1521, 0.25, 0.7816], ["S", "4c", 0.377, 0.25, 0.5679]], "relaxed_in": "r²SCAN", "starting_structure": "a measured one from the Crystallography Open Database"}, "notes_on_the_results": {"notes": ["Band gap in PBEsol-1/2, by VASP, on the structure that r²SCAN gave: 2.11 eV, indirect, from a point near k = (0.4, 0, 0) to Γ. The least direct gap is 2.15 eV, at Γ. Here k is in the reciprocal axes of the conventional cell.", "In plain PBEsol, the valence top's projection on the atoms' orbitals is 84% S p. Half an electron was taken from S 3p.", "The radius was scanned on a coarser k-mesh, where plain PBEsol gives a gap of 0.60 eV. With S 3p's potential cut off at 1.57, 1.83 and 2.14 Å, the gap is 1.91, 2.10 and 1.94 eV, so 1.84 Å was taken, at the peak of a curve through those.", "With the correction, the projection is 88% S p at the valence top, and 82% Dy d and 10% S d at the conduction bottom.", "Band gap in r²SCAN itself, by our DFT code in the ground state: 1.03 eV, indirect, from a point near k = (0.4, 0, 0) to Γ."]}, "run_times": {"this_calculation": ["VASP, PBEsol-1/2 ground state and band-edge search, with the coarser runs that choose the correction (20 atoms, 24 k-points): 3.9 min on 16 vCPUs (Intel Xeon)."]}}